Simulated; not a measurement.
{"formula": "C18H12N2S2", "space_group": "C2", "property": "band gap", "method": {"name": "HSE06, without phonons or spin–orbit coupling, but for the values that name the coupling", "program": "dft", "known_error": ""}, "notes": ["HSE06's band edges were sought on its k-mesh, at points where the ground state's bands lie at or near their edges, and where its own levels pointed to a narrower gap. So a place that symmetry doesn't fix is usually taken from those bands, and is only rough.", "Coordinates of k are in the reciprocal axes of the conventional cell."], "values": {"band_gap_eV": 3.92, "gap_type": "indirect, but nearly direct", "valence_top_at": "Γ", "conduction_bottom_at": "near k = (0.07, 0.46, −0.51)", "least_direct_gap_eV": 3.95, "least_direct_gap_at": "Γ", "band_gap_with_spin_orbit_eV": 3.92}, "structure": {"cell": {"a": 17.733, "b": 5.827, "c": 7.79, "beta": 115.17}, "sites": [["C", "4c", 0.0396, -0.0042, 0.4931], ["C", "4c", 0.0913, 0.2849, 0.8667], ["C", "4c", 0.1067, 0.4528, 0.0042], ["C", "4c", 0.1097, 0.1313, 0.5859], ["C", "4c", 0.1228, 0.3075, 0.7305], ["C", "4c", 0.1535, 0.6461, 0.008], ["C", "4c", 0.1716, 0.5, 0.7386], ["C", "4c", 0.1713, 0.0714, 0.5223], ["C", "4c", 0.1865, 0.6677, 0.8757], ["H", "4c", 0.0564, 0.133, 0.8682], ["H", "4c", 0.0823, 0.431, 0.1096], ["H", "4c", 0.1651, 0.7774, 0.1148], ["H", "4c", 0.1979, 0.5184, 0.6367], ["H", "4c", 0.2245, 0.8153, 0.8804], ["H", "4c", 0.2323, 0.1517, 0.5732], ["N", "4c", 0.1528, 0.9056, 0.3957], ["S", "4c", 0.0582, 0.8117, 0.3438]], "relaxed_in": "r²SCAN+rVV10", "starting_structure": "a measured one from the Crystallography Open Database"}, "ground_state": {"method": "r²SCAN+rVV10", "program": "dft", "energy_above_hull_meV_per_atom": 232, "band_gap_eV": 3.24, "magnetic_order": "none"}, "notes_on_the_results": {"notes": ["Spin–orbit coupling doesn't change the gap in r²SCAN on this structure, and so is taken not to change HSE06's."]}, "run_times": {"this_property": ["HSE06 single point with band energies (34 atoms, 16 k-points, bands at 5 k-points): 23 s on 16 vCPUs (AMD EPYC).", "r²SCAN single point (34 atoms, 24 k-points): 13 s on 4 vCPUs (AMD EPYC).", "r²SCAN single point (34 atoms, 120 k-points): 13 s on 16 vCPUs (AMD EPYC).", "r²SCAN single point with band energies, 2 runs (34 atoms, 24 k-points): 10 s (bands at 79 k-points) and 11 s (bands at 28 k-points) on 16 vCPUs (AMD EPYC).", "r²SCAN+SOC single point with band energies (34 atoms, 24 k-points, with a search for the band edges over many further k-points): 52 s on 16 vCPUs (AMD EPYC).", "Together these used 30 vCPU-minutes.", "Of these, the runs added for a study of the band edges with spin–orbit coupling (methods run: r²SCAN, r²SCAN+SOC) used 24 vCPU-minutes.", "A calculation may also rest on runs that weren't added for it."]}}